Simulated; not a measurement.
{"formula": "GdNi", "space_group": "Cmcm", "property": "relaxed structure and ground state", "method": {"name": "vdW-DF3-opt2", "program": "VASP 6.6.1", "in_general": "The crystal is relaxed with density functional theory in VASP, a plane-wave PAW code, using vdW-DF3-opt2, a nonlocal van der Waals functional, with spin. DFT starts from a learned potential's guess (PET-MAD or PET-OMat) where that lies near the starting structure, and from the starting structure too where the guess goes far. A few collinear magnetic orders are tried wherever a moment survives, and the relaxation keeps the starting symmetry unless such an order lowers it. All this is at 0 K, for perfectly ordered crystals, without zero-point energy, spin–orbit coupling or a Hubbard U. VASP gives the energies, forces and stresses, and our own optimiser moves the atoms and the cell, with the stress corrected for the finite cutoff."}, "structure": {"cell": {"a": 3.708, "b": 10.229, "c": 4.204}, "sites": [["Gd", "4c", 0, 0.1385, 0.25], ["Ni", "4c", 0, 0.4251, 0.25]], "relaxed_in": "vdW-DF3-opt2", "starting_structure": "a measured one from the Crystallography Open Database", "before_relaxation": {"space_group": "Cmcm", "cell": {"a": 3.778, "b": 10.365, "c": 4.221}, "sites": [["Gd", "4c", 0, 0.14, 0.25], ["Ni", "4c", 0, 0.428, 0.25]]}}, "values": {"volume_Å3_per_atom": 19.93, "density_g_per_cm3": 9.0, "formation_energy_eV_per_atom": -0.445, "band_gap_eV": 0.0, "magnetic_order": "antiferromagnetic", "net_spin_moment_μB_per_formula_unit": 0.0, "largest_atomic_spin_moment_μB": 6.97}, "measured": ["Measured at an unlisted temperature: a = 3.778 Å, b = 10.365 Å and c = 4.221 Å (Blanco et al., Journal of Physics: Condensed Matter 4, 8233, 1992; COD 1539780). The relaxed volume is 3.5% smaller. In the measured cell, the relaxed fractional coordinates put every atom within 0.03 Å of its measured place."], "notes_on_the_results": {"notes": ["Relaxed GdNi: space group Cmcm, 4 atoms in the primitive cell, 19.93 Å³ per atom, 9.00 g/cm³", "Neighbours: Gd has 7 Ni (2 at 2.86, 4 at 2.88 and 1 at 2.93 Å) and 8 Gd (2 at 3.53, 4 at 3.61 and 2 at 3.71 Å). Ni has 2 Ni at 2.60 Å (108° apart) and 7 Gd (2 at 2.86, 4 at 2.88 and 1 at 2.93 Å).", "Formation energy: −0.445 eV per atom, from hcp Gd (space group P6_3/mmc, antiferromagnetic in vdW-DF3-opt2, unlike the real metal) and ferromagnetic fcc Ni (space group Fm-3m).", "Magnetism: undecided, since the lowest states are too close to rank with confidence. One has a net moment of 7.2 μB per formula unit, and the results here are for another, which is antiferromagnetic, with no net moment. Spins are opposed in all of the Gd–Gd pairs at 3.53 Å and in half at 3.61 Å. The spins form (110) layers 1.0 to 2.5 Å apart, two up and two down. The moments within atomic spheres, whose radii are about 0.4 of each atom's shortest bond and so grow with it, are Gd ±6.97 μB.", "This is the lowest state found from nine collinear starts. On the structure relaxed from parallel spins, rougher runs with fewer k-points give the states these energies in meV per Gd, by the share of Gd–Gd pairs that are opposed: this order (all at 3.52 Å, half at 3.61 Å and all at 3.72 Å), −4.6; half at 3.52 Å, half at 3.61 Å and all at 3.72 Å, −2.4; none at 3.52 Å, all at 3.61 Å and none at 3.72 Å, −0.1; parallel, 0. With each relaxed and with the full k-points, this state lies 3.5 meV per Gd below parallel spins. The list leaves out further states, from +0.2 up.", "Band gap (vdW-DF3-opt2): none, so it is a metal. The density of states at the Fermi level, averaged over about 0.1 eV, is 0.73 per eV per atom."]}, "run_times": {"this_calculation": ["VASP, vdW-DF3-opt2 single point, 13 runs (spin-polarised): from 85 s (4 atoms, 75 k-points, light settings) to 35 min (8 atoms, 720 k-points) on 16 vCPUs, summing to 1.7 h.", "The learned potential PET-OMat, finite-difference Hessian to precondition DFT's relaxation, 3 runs: from 7 s (4 atoms) to 7 s (8 atoms) on 4 vCPUs (Intel Xeon), summing to 21 s.", "VASP, vdW-DF3-opt2 relaxation, 3 runs (spin-polarised): from 17 min (4 atoms, 240 k-points, 6 steps) to 89 min (8 atoms, 720 k-points, 3 steps) on 16 vCPUs (Intel Xeon), summing to 2.2 h.", "VASP, vdW-DF3-opt2 single point with band energies (8 atoms, 720 k-points, bands at 216 k-points, spin-polarised): 62 min on 16 vCPUs (AMD EPYC).", "Together these used 78 vCPU-hours."]}}